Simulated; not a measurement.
{"formula": "La6Al2Ge", "space_group": "P-62m", "property": "plasma frequency and Fermi velocity", "method": {"name": "r²SCAN", "program": "The DFT code and BoltzTraP2 26.3.1", "known_error": "In our tests on 28 metals, its plasma frequencies missed the measured ones by 13% in the median and were mostly too high, most of all in the magnets Fe and FeSn, at 1.7 and 2.6 times the measured."}, "notes": ["BoltzTraP2 interpolated the bands from 450 irreducible k-points. The sums over the Fermi surface are at 300 K, without spin–orbit coupling. The plasma frequency is Drude's, unscreened. All electrons are taken to have one mean free path λ, which isn't calculated. Correlations that make electrons heavier are left out.", "These are the figures of the magnetic order that is given, and can change much with that order.", "The remaining notes are on the crystal's structure and ground state.", "r²SCAN can give a metal moments that are too large, or that the real one lacks, and can choose the wrong order."], "values": {"plasma_frequency_eV": 1.74, "rms_fermi_velocity_1e5_m_per_s": 2.37, "resistivity_times_mean_free_path_1e-16_ohm_m2": 41.8, "lowest_plasma_frequency_eV": 1.51, "highest_plasma_frequency_eV": 2.13, "resistivity_times_mean_free_path_along_best_axis_1e-16_ohm_m2": 29.2, "resistivity_times_mean_free_path_along_worst_axis_1e-16_ohm_m2": 53.2, "spin_polarisation_of_current_percent": 87}, "structure": {"cell": {"a": 8.525, "c": 4.542}, "sites": [["La", "3f", 0.2602, 0, 0], ["La", "3g", 0.6004, 0, 0.5], ["Al", "2c", "1/3", "2/3", 0], ["Ge", "1b", 0, 0, 0.5]], "relaxed_in": "r²SCAN", "starting_structure": "a calculated one from the Alexandria database"}, "ground_state": {"method": "r²SCAN", "program": "dft", "energy_above_hull_meV_per_atom": 40, "magnetic_order": "ferromagnetic"}, "notes_on_the_results": {"notes": ["The plasma frequency is 1.51 eV in the ab plane and 2.13 along c, with a root mean square of 1.74.", "The resistivity times λ is 53.2 × 10⁻¹⁶ Ω m² in the ab plane and 29.2 along c, with a harmonic mean of 41.8.", "The mean plasma frequency is 1.68 eV for the majority spin and 0.44 eV for the minority spin, which add in squares. In these sums the two spins have 0.57 and 0.09 states per eV and atom, with root-mean-square velocities of 2.46 and 1.62 × 10⁵ m/s. With one relaxation time, the current's spin polarisation is 87%, in favour of the majority spin."]}, "run_times": {"this_property": ["r²SCAN single point with band energies, 7 runs (9 atoms, 432 k-points, spin-polarised): from 36 s (bands at 42 k-points) to 84 s (bands at 320 k-points) on 16 vCPUs (AMD EPYC), summing to 7.4 min.", "BoltzTraP2, band interpolation and Boltzmann transport, 4 runs (9 atoms): from 4 s (16 bands, 42 irreducible k-points) to 6 s (17 bands, 450 irreducible k-points) on 4 vCPUs (Intel Xeon), summing to 18 s.", "Together these used 2.0 vCPU-hours."]}}